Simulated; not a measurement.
{"formula": "YAgSnS3", "space_group": "Pnma", "property": "Bader charges", "method": {"name": "r²SCAN, with Bader's analysis of the density", "program": "our DFT code", "known_error": "In our tests on over 100 crystals, our DFT code's and VASP's mean charges of an element differed by 0.01 e in the median, and by about 0.3 e at most, in perchlorates, where our DFT code's match a calculation with all the electrons."}, "notes": ["Sites are numbered by element in the order of the structure's list, and are given only where an element's atoms differ by 0.05 e or more.", "A Bader charge is not an oxidation state: in a salt it's usually smaller, and in an alloy it also counts how the atoms share the space.", "Our own script averages the atoms' charges, and gives any maximum of the density on a bond between two like atoms of a non-metal or metalloid to those atoms.", "The values leave out spin–orbit coupling.", "The remaining notes are on the crystal's structure and ground state.", "r²SCAN puts Cu's and Ag's filled d levels too high, so such a compound's gap is typically 0.6 to 1.1 eV too narrow, and can close."], "structure": {"cell": {"a": 11.89, "b": 3.917, "c": 12.426}, "sites": [["Ag", "4c", 0.1962, 0.25, 0.1043], ["Y", "4c", 0.4881, 0.25, 0.8498], ["Sn", "4c", 0.3314, 0.25, 0.4135], ["S", "4c", 0.0153, 0.25, 0.1938], ["S", "4c", 0.252, 0.25, 0.7967], ["S", "4c", 0.3926, 0.25, 0.05]], "relaxed_in": "r²SCAN", "starting_structure": "a calculated one from the Open Quantum Materials Database"}, "values": {"mean_charges_e": {"Ag": 0.35, "Y": 2.03, "Sn": 1.0, "S": -1.13}, "charges_of_unlike_sites_e": {"S1": -1.12, "S2": -1.06, "S3": -1.21}, "mean_basin_volumes_Å3": {"Ag": 21.3, "Y": 15.0, "Sn": 25.0, "S": 27.8}}, "ground_state": {"method": "r²SCAN", "program": "our DFT code", "energy_above_hull_meV_per_atom": 49, "magnetic_order": "none"}, "run_times": {"this_property": ["Our DFT code, r²SCAN single point with Bader charges (24 atoms, 84 k-points): 18 s on 16 vCPUs (AMD EPYC)."]}}